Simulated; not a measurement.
{"series": "Hf0.5Zr0.5O2 with 4 X on cation sites, 2 Ge on cation sites and 2 anion vacancies, in a cell of 32 formula units, stress-free", "what_changes": "the element X", "about": "These values are gathered from the members' own records, and the series may have further members that aren't given here. A pair of members is compared in the methods that have both. The methods disagree on it if two put it in opposite orders, each by more than any stated margin, and it's otherwise too close to tell if one is within that margin. Signs are counted likewise. A percentage is null where the mean size is within the margin. Agreement between methods doesn't show that they're right.", "quantities": [{"quantity": "the monoclinic (P2₁/c) phase's energy over the polar phase's, in meV per formula unit", "methods_and_checks": ["DFT, from structures that the learned potential PET-MAD proposed. Each semilocal functional has its own relaxations, and any other method is a single point on those of r²SCAN+rVV10. The nearest checks against measurements follow, for r²SCAN+rVV10. The tetragonal phase's energy over the monoclinic's at 0 K, against the heats of that change in hot HfO2 and ZrO2: 28% too high on 2 values (mark 30%); the change is 98% off. This missed our marks. Whether the dopants with which one lab found a high remanent polarisation (Y, La, Sr, Ba, Nd, Sm and Er) favour polar over monoclinic HfO2, at 6.25%, more than those with a low one (Al, Ga, In, Mg, Co and Ni): 42 of 42 pairs go the right way. This met our marks. The order within either group wasn't tested. Which way HfO2's phases move with more Y, Sr, Ba, Mg or Ce, against experiment: 5 of 6 go the right way. This met our marks. The wrong one is Mg's."], "members": [{"member": "Al", "note": "The polar phase isn't kept in r²SCAN. Its own record lists a doubt. The cell that is listed as the polar phase is strongly distorted, and lies 25% of the way to the monoclinic phase.", "PBEsol": -76.1, "LDA": -70.6, "HSE06": -85.6}, {"member": "Y", "r²SCAN+rVV10": -11.9, "r²SCAN": -25.0, "PBEsol": -29.4, "LDA": -18.1, "HSE06": -32.5}, {"member": "La", "r²SCAN+rVV10": 14.9, "r²SCAN": 7.3, "PBEsol": 1.2, "LDA": 7.7, "HSE06": 3.3}, {"member": "Gd", "r²SCAN+rVV10": -5.1, "r²SCAN": -19.7, "PBEsol": -24.7, "LDA": -14.3, "HSE06": -31.3}]}, {"quantity": "the tetragonal (P4₂/nmc) phase's energy over the polar phase's, in meV per formula unit", "methods_and_checks": ["DFT, from structures that the learned potential PET-MAD proposed. Each semilocal functional has its own relaxations, and any other method is a single point on those of r²SCAN+rVV10. The nearest checks against measurements follow, for r²SCAN+rVV10. The tetragonal phase's energy over the monoclinic's at 0 K, against the heats of that change in hot HfO2 and ZrO2: 28% too high on 2 values (mark 30%); the change is 98% off. This missed our marks. Whether the dopants with which one lab found a high remanent polarisation (Y, La, Sr, Ba, Nd, Sm and Er) favour polar over monoclinic HfO2, at 6.25%, more than those with a low one (Al, Ga, In, Mg, Co and Ni): 42 of 42 pairs go the right way. This met our marks. The order within either group wasn't tested. Which way HfO2's phases move with more Y, Sr, Ba, Mg or Ce, against experiment: 5 of 6 go the right way. This met our marks. The wrong one is Mg's."], "members": [{"member": "Al", "note": "The polar phase isn't kept in r²SCAN. Its own record lists a doubt. The cell that is listed as the polar phase is strongly distorted, and lies 25% of the way to the monoclinic phase. The cell that is listed as tetragonal is so only on average. It has distorted with the cell's own period, and only 56% of the Hf and Zr that could have eight bonds keep them. An undistorted tetragonal phase would lie higher.", "PBEsol": -78.6, "LDA": -92.0, "HSE06": -80.9}, {"member": "Y", "r²SCAN+rVV10": -40.1, "r²SCAN": -33.0, "PBEsol": -36.8, "LDA": -52.7, "HSE06": -34.1}, {"member": "La", "note": "Its own record lists a doubt. The cell that is listed as tetragonal is so only on average. It has distorted with the cell's own period, and only 56% of the Hf and Zr that could have eight bonds keep them. An undistorted tetragonal phase would lie higher. In r²SCAN, the tetragonal phase distorted past our own limits for counting it as that phase.", "r²SCAN+rVV10": -28.5, "PBEsol": -28.4, "LDA": -39.2, "HSE06": -24.7}, {"member": "Gd", "r²SCAN+rVV10": -40.9, "r²SCAN": -34.4, "PBEsol": -38.3, "LDA": -54.2, "HSE06": -36.6}]}, {"quantity": "the polar phase's gap, in eV", "methods_and_checks": ["DFT, from structures that the learned potential PET-MAD proposed. Each semilocal functional has its own relaxations, and any other method is a single point on those of r²SCAN+rVV10. The gap counts a defect's level. The nearest checks against measurements follow. The HSE06 gap, against a film of Hf0.5Zr0.5O2: 6% too high on 1 value (mark 10%). This met our marks."], "members": [{"member": "Al", "note": "The polar phase isn't kept in r²SCAN. Its own record lists a doubt. The cell that is listed as the polar phase is strongly distorted, and lies 25% of the way to the monoclinic phase.", "r²SCAN+rVV10": 4.14, "PBEsol": 3.51, "LDA": 3.52, "HSE06": 5.24}, {"member": "Y", "r²SCAN+rVV10": 4.23, "r²SCAN": 4.27, "PBEsol": 3.67, "LDA": 3.69, "HSE06": 5.35}, {"member": "La", "r²SCAN+rVV10": 4.19, "r²SCAN": 4.21, "PBEsol": 3.53, "LDA": 3.55, "HSE06": 5.33}, {"member": "Gd", "r²SCAN+rVV10": 4.11, "r²SCAN": 4.13, "PBEsol": 3.43, "LDA": 3.45, "HSE06": 5.23}], "agreement": {"margin": 0.03, "all methods": {"on_each_member's_sign": {"agree": 4, "disagree": 0}, "on_each_pair's_order": {"agree": 3, "disagree": 0, "too_close_to_tell": 3}}, "PBEsol against r²SCAN+rVV10": {"on_each_member's_sign": {"agree": 4, "disagree": 0}, "on_each_pair's_order": {"agree": 4, "disagree": 0, "too_close_to_tell": 2}, "mean_difference": -0.633, "mean_absolute_difference_as_percent_of_the_mean_size": 15.2, "mean_absolute_difference_in_changes_between_members_as_percent_of_their_mean_size": 95.1}, "LDA against r²SCAN+rVV10": {"on_each_member's_sign": {"agree": 4, "disagree": 0}, "on_each_pair's_order": {"agree": 4, "disagree": 0, "too_close_to_tell": 2}, "mean_difference": -0.615, "mean_absolute_difference_as_percent_of_the_mean_size": 14.8, "mean_absolute_difference_in_changes_between_members_as_percent_of_their_mean_size": 92.7}, "HSE06 against r²SCAN+rVV10": {"on_each_member's_sign": {"agree": 4, "disagree": 0}, "on_each_pair's_order": {"agree": 4, "disagree": 0, "too_close_to_tell": 2}, "mean_difference": 1.12, "mean_absolute_difference_as_percent_of_the_mean_size": 26.9, "mean_absolute_difference_in_changes_between_members_as_percent_of_their_mean_size": 29.3}, "r²SCAN against r²SCAN+rVV10": {"on_each_member's_sign": {"agree": 3, "disagree": 0}, "on_each_pair's_order": {"agree": 3, "disagree": 0}, "mean_difference": 0.0267, "mean_absolute_difference_as_percent_of_the_mean_size": 0.6, "mean_absolute_difference_in_changes_between_members_as_percent_of_their_mean_size": 16.7}}}, {"quantity": "the barrier on the lowest free path found, in meV per formula unit", "methods_and_checks": ["DFT, from structures that the learned potential PET-MAD proposed. Each semilocal functional has its own relaxations, and any other method is a single point on those of r²SCAN+rVV10. A barrier is its top over the starting state, so it leaves out the larger climb from any lower structure on the way. On a free path the rows of atoms needn't reverse in step, so its barrier depends on the cell's size. The main method is r²SCAN+rVV10. The other methods have only the saddle that is highest in the main one. Barriers have no measured values. The nearest checks against measurements follow, for r²SCAN+rVV10. The steepest slope of a uniform reversal's energy against its polarisation, on the route where it's least, against the coercive fields along c of (111) HfO2 films with Ce, Y or Zr: 7.7 times as large on 5 values (mark 50%). This missed our marks. Films switch by nuclei and moving walls."], "members": [{"member": "Al", "note": "The polar phase isn't kept in r²SCAN. Not every route had a reversed state to search towards. Its own record lists a doubt. The cell that is listed as the polar phase is strongly distorted, and lies 25% of the way to the monoclinic phase. In PBEsol and LDA no saddle was found near the free path's top, so it has no value there. In PET-MAD the free path passes through a structure 13 meV per formula unit below both polar states. The barrier that is given counts from the start, and the climb out of that structure is larger. On the free path HSE06 has only a point at the r²SCAN+rVV10 top, and is much lower there. Its own top may lie elsewhere on that path and be higher.", "HSE06": 3.0}, {"member": "Y", "note": "No value, for a reason that its own record gives."}, {"member": "La", "note": "Not every route had a reversed state to search towards. The free path began as the route across the cation planes. Its own record lists a doubt. On the route across the cation planes, in r²SCAN+rVV10, r²SCAN, PBEsol and LDA, an atom ends on another site than its own, as when it fills a vacancy. That hop is part of the route's energies and of the charge that it moves.", "r²SCAN+rVV10": 93.8, "r²SCAN": 97.5, "PBEsol": 89.3, "LDA": 89.2, "HSE06": 103.0}, {"member": "Gd", "note": "No value, for a reason that its own record gives."}]}]}